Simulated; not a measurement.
{"formula": "ZrTi3Fe4", "space_group": "P4/mmm", "property": "electric field gradients and quadrupole couplings", "method": {"name": "r²SCAN", "program": "dft", "known_error": "In our tests on 74 crystals, none a known magnet or with a U, 83 quadrupole couplings lay typically 10% from the measured ones, but small ones can be far off, and in four salts with nearly degenerate d orbitals Fe's Mössbauer splittings were mostly 1.6 to 3 times too large."}, "notes": ["The gradients are for atoms at rest. Vzz is the tensor's principal value of largest size. A coupling is the size of eQVzz/h, for the isotope's tabulated quadrupole moment Q (Stone, IAEA, INDC(NDS)-0833, 2021). A site's number counts its element's sites in the structure's order.", "The gradients are those of the magnetic state, whose order, uneven filling of the orbitals or slight distortion can give a site a gradient or an asymmetry that the structure's symmetry forbids. Where it makes a site's atoms differ, the largest is given. An NQR line leaves out the hyperfine field of that order, which would split it.", "The remaining notes are on the crystal's structure and ground state.", "r²SCAN puts the magnetic metals Cr, Fe and Co too low in energy beside many of their compounds, so one that has been made can seem unstable, most of all where that element is among its competing phases.", "r²SCAN can give a metal moments that are too large, or that the real one lacks, and can choose the wrong order."], "caution": "Some of these results are doubtful; see the notes after them.", "values": {"sites": {"Zr": {"Vzz_1e21_V_per_m2": 0.14, "asymmetry": 0.0, "isotope": "91Zr", "quadrupole_coupling_size_MHz": 0.604, "highest_NQR_line_MHz": 0.181}, "Ti1": {"Vzz_1e21_V_per_m2": 0.35, "asymmetry": 0.0, "Vzz_axis": "along c", "isotope": "49Ti", "quadrupole_coupling_size_MHz": 2.1, "highest_NQR_line_MHz": 0.449}, "Ti2": {"Vzz_1e21_V_per_m2": -0.21, "asymmetry": 0.0, "Vzz_axis": "along c", "isotope": "49Ti", "quadrupole_coupling_size_MHz": 1.24, "highest_NQR_line_MHz": 0.265}, "Ti3": {"Vzz_1e21_V_per_m2": 0.09, "asymmetry": 0.0, "Vzz_axis": "along c", "isotope": "49Ti", "quadrupole_coupling_size_MHz": 0.519, "highest_NQR_line_MHz": 0.111}, "Fe": {"Vzz_1e21_V_per_m2": -0.41, "asymmetry": 0.51}}}, "structure": {"cell": {"a": 4.333, "c": 6.126}, "sites": [["Zr", "1a", 0, 0, 0], ["Ti", "1b", 0, 0, 0.5], ["Ti", "1c", 0.5, 0.5, 0], ["Ti", "1d", 0.5, 0.5, 0.5], ["Fe", "4i", 0, 0.5, 0.2596]], "relaxed_in": "r²SCAN", "starting_structure": "a calculated one from the Alexandria database"}, "ground_state": {"method": "r²SCAN", "program": "dft", "energy_above_hull_meV_per_atom": 76, "magnetic_order": "ferrimagnetic"}, "notes_on_the_results": {"notes": ["At Ti1, a coarser mesh of k-points changes the gradient by 15%.", "At Ti2, a coarser mesh of k-points changes the gradient by 9%.", "At Ti3, a coarser mesh of k-points changes the gradient by 20%.", "At Zr and Fe, a coarser mesh of k-points may change the gradient by up to a quarter, or by 0.04 × 10²¹ V/m² where it is small."]}, "run_times": {"this_property": ["r²SCAN single point with electric field gradients, 2 runs (8 atoms, spin-polarised): 43 s (1,694 k-points) and 66 s (3,528 k-points) on 16 vCPUs (AMD EPYC)."]}}